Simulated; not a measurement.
{"material": "amorphous SiO₂/largely crystalline HfO₂ with an oxide layer of 50% Ra and 50% Th", "family": "dipole layers between amorphous silica and largely crystalline hafnia", "design": {"dopant": "Ra", "codopant": "Th", "share": 50}, "added_cations_1e14_per_cm2": {"Ra": 3.63, "Th": 3.63}, "method": "Learned potentials made this structure. NEP89 quenched the two films, and PET-MAD relaxed them, and then, with every mass set to 25 u, melted the middle of the stack at 5000 K, held it at 3200 K for 4.5 ps, cooled it to 1400 K in 9 ps and then to 100 K, and relaxed it. r²SCAN at 500 eV (PAW, Γ point, dipole correction) then relaxed it for up to 12 steps, towards 0.12 eV/Å. Atoms tagged 0 stayed where the potentials put them, and those tagged 2 moved as one body. The undoped stacks' and crystalline oxides' values were calculated beforehand in the DFT code, with the same PAW files. A threshold shift is the vacuum step of a blank, which is the same stack with a layer of HfO₂, less this stack's.", "check_against_measurements": "This method missed its check: for six elements, differences between mean shifts were 0.32 V off, where 0.25 was allowed and predicting no change gives 0.44. That supports a large change's direction, and not its size. The other quantities are unchecked. No measured shift was compared for Ra. No measured shift was compared for Th.", "limits": "There is no silicon channel, gate metal or fixed charge, and the layer was put at the interface by hand. The potentials have no explicit long-range electrostatics. PET-MAD's energies favour large dipoles more than r²SCAN's do, so it probably exaggerates differences between layers. The slab's free faces can set its gap. The melt's height is fixed by an assumed volume for each oxide, which the added thickness mostly repeats.", "note": "This is one small glass. Its step scatters from glass to glass by 0.6 to 1.2 V, depending on the layer, so only the mean of many is a prediction. A state's shares are as the DFT code divides it among the atoms, and another division would give other shares.", "zero_of_the_shifts": "The blank only adds HfO₂ to HfO₂, which should shift nothing, yet its vacuum step lies 0.26 ± 0.05 V from that of the stack with no layer, for an unknown cause. So the zero of these shifts is unsure by about that much, and those from the blank were mostly more negative than the measured ones.", "threshold_shift_of_all_cells_V": {"mean": -0.759, "standard_error": 0.076, "cells": 128, "mean_from_the_stack_with_no_layer": -0.494}, "r2SCAN": {"vacuum_step_hafnia_less_silica_eV": -1.868, "slab_gap_eV": 3.469, "highest_filled_state_shares": {"O": 0.93, "Si": 0.04, "Hf": 0.0, "Ra": 0.03, "Th": 0.0}, "lowest_empty_state_shares": {"O": 0.41, "Si": 0.0, "Hf": 0.56, "Ra": 0.01, "Th": 0.01}, "threshold_shift_V": 0.697, "largest_force_left_eV_per_angstrom": 0.11, "dopants": {"Ra": {"effective_coordination_number": 6.55, "oxygen_bond_angstrom": 2.845, "share_of_its_oxygens_on_Si": 0.41, "share_of_its_oxygens_on_Hf": 0.62}, "Th": {"effective_coordination_number": 5.6, "oxygen_bond_angstrom": 2.311, "share_of_its_oxygens_on_Si": 0.48, "share_of_its_oxygens_on_Hf": 0.57}}, "Si_O_Si_bridges": 41, "oxygens_on_one_Si": 14, "O_O_bonds": 0}, "structure_from_the_learned_potentials": {"cell_angstrom": [10.5, 10.5, 30.0], "elements": "O O O O O Si Si O O O O O O O Si O O Si O O O Si Si Si Si O O Si O O O Si O Si O O O O O O O Si O O O Si O Si O O Si Si O O Si O Si O O Si Si O O O Si O Si O O Si O Si Hf Hf Hf Hf Hf O O O O Hf O O Hf O Hf Hf Hf O O O O Hf O Hf O O O O O O O O O O O O O O O Hf Hf O Hf O Hf O O O Hf O Hf O O O O Hf O Hf O Hf Hf Hf O O O O O O O O O Hf Ra Ra O O O O O O Ra O Th O O O O Th O Ra Th Th", "tags": "11101111001111100001111010001011000001101101100001000001001011000110000121212121212221212211122211122221221121121221221211112211111121221221221111111111111111111111", "positions_angstrom": [[4.661, 1.66, 12.814], [2.54, 9.764, 10.635], [1.927, 4.535, 10.145], [6.349, 4.383, 5.815], [6.805, 8.929, 9.386], [7.208, 7.132, 12.57], [2.956, 5.147, 11.23], [5.899, 6.576, 11.793], [3.03, 7.819, 6.167], [0.044, 4.913, 8.545], [0.243, 0.243, 10.128], [6.38, 4.207, 10.801], [7.777, 0.443, 10.854], [6.254, 6.156, 16.585], [3.639, 2.28, 11.695], [4.617, 9.996, 6.336], [5.6, 1.878, 5.821], [1.66, 4.864, 8.602], [2.139, 3.711, 7.569], [6.57, 7.069, 14.112], [7.44, 8.671, 12.033], [7.354, 6.596, 15.475], [2.6, 9.813, 9.011], [7.954, 4.515, 6.079], [5.764, 5.647, 10.466], [3.749, 8.804, 8.516], [10.024, 2.492, 7.501], [2.183, 3.877, 5.948], [8.639, 3.405, 13.223], [4.959, 3.397, 7.894], [3.477, 3.843, 12.108], [8.088, 3.952, 14.615], [3.728, 3.622, 5.518], [8.817, 10.15, 6.215], [9.662, 0.844, 5.484], [1.021, 2.878, 5.353], [1.15, 9.013, 8.514], [2.995, 2.082, 14.818], [6.469, 6.343, 9.212], [2.187, 6.271, 8.006], [8.523, 2.929, 15.83], [4.362, 1.279, 14.402], [5.723, 0.973, 8.294], [9.252, 8.729, 10.058], [3.098, 0.871, 8.533], [6.803, 7.678, 8.366], [1.872, 5.429, 5.54], [10.202, 9.527, 8.998], [5.679, 7.827, 7.197], [3.882, 10.23, 14.582], [5.149, 3.364, 6.267], [10.038, 2.383, 5.873], [9.385, 9.998, 7.716], [8.171, 4.303, 7.694], [5.798, 0.552, 6.712], [4.456, 2.224, 10.288], [9.48, 3.697, 8.443], [8.848, 3.365, 5.333], [6.465, 4.044, 14.705], [4.233, 8.568, 7.002], [7.796, 9.368, 10.605], [2.161, 1.632, 11.594], [7.244, 10.468, 6.332], [8.555, 5.945, 5.562], [9.135, 7.288, 6.282], [4.162, 5.627, 10.268], [4.448, 1.914, 8.706], [8.223, 7.359, 7.641], [0.26, 7.228, 6.46], [1.817, 6.752, 6.495], [8.934, 8.699, 5.48], [1.377, 0.202, 11.339], [1.005, 1.366, 24.231], [5.969, 4.818, 20.797], [3.599, 3.116, 23.146], [4.998, 6.621, 18.315], [8.847, 6.616, 23.123], [3.832, 10.288, 20.883], [2.483, 4.864, 22.85], [2.759, 0.346, 17.297], [7.728, 4.866, 22.838], [2.615, 10.082, 19.253], [4.97, 3.12, 24.619], [7.412, 10.11, 24.656], [6.264, 1.364, 24.242], [8.82, 10.003, 21.007], [3.6, 6.617, 23.143], [0.6, 1.711, 20.743], [8.845, 10.115, 23.122], [2.156, 3.113, 24.667], [4.061, 3.697, 16.66], [9.106, 2.72, 21.007], [0.892, 2.291, 16.784], [6.264, 4.865, 24.239], [10.214, 3.115, 24.598], [1.009, 4.863, 24.233], [6.494, 2.812, 20.613], [0.156, 6.691, 17.443], [3.598, 6.447, 16.846], [5.009, 1.372, 22.661], [5.01, 8.366, 22.659], [7.413, 6.616, 24.654], [2.155, 6.616, 24.66], [6.418, 0.075, 20.254], [7.729, 8.365, 22.835], [10.256, 1.369, 22.641], [9.055, 7.878, 19.643], [1.082, 3.586, 20.857], [10.257, 8.37, 22.643], [3.552, 8.341, 18.545], [6.02, 4.89, 18.798], [6.266, 8.363, 24.238], [1.979, 7.466, 17.361], [7.412, 3.117, 24.656], [1.008, 8.367, 24.23], [1.504, 8.512, 15.79], [3.598, 10.119, 23.142], [4.968, 10.119, 24.614], [2.25, 4.348, 18.543], [2.154, 10.116, 24.663], [9.489, 1.667, 17.12], [1.258, 6.63, 20.463], [4.821, 1.539, 20.432], [4.277, 6.018, 20.295], [10.215, 6.617, 24.597], [4.969, 6.617, 24.619], [7.154, 6.503, 20.987], [7.253, 8.552, 20.482], [2.428, 1.635, 19.547], [2.462, 4.875, 20.376], [8.195, 0.056, 17.996], [0.274, 8.387, 20.593], [8.846, 3.116, 23.123], [2.748, 2.54, 17.638], [2.481, 1.368, 22.848], [10.257, 4.864, 22.645], [8.049, 7.976, 15.931], [2.484, 8.369, 22.85], [5.007, 4.87, 22.66], [5.604, 1.526, 15.41], [10.213, 10.121, 24.596], [7.728, 1.365, 22.844], [9.988, 0.057, 15.996], [8.015, 1.364, 19.922], [5.552, 9.801, 16.772], [4.147, 5.302, 14.44], [4.84, 1.802, 18.412], [7.988, 2.653, 18.313], [0.957, 10.144, 12.801], [0.98, 8.902, 18.659], [6.327, 8.044, 18.802], [2.39, 6.144, 12.324], [9.566, 4.97, 19.141], [8.565, 6.352, 12.455], [6.154, 3.272, 16.975], [3.913, 3.373, 21.021], [10.109, 1.352, 19.08], [1.199, 10.138, 20.822], [9.126, 3.143, 9.897], [1.662, 0.253, 15.162], [8.518, 5.465, 15.201], [0.265, 7.431, 13.04], [7.699, 2.598, 11.378], [9.464, 8.766, 17.354]]}, "structure_after_r2SCAN": {"cell_angstrom": [10.5, 10.5, 30.0], "elements": "O O O O O Si Si O O O O O O O Si O O Si O O O Si Si Si Si O O Si O O O Si O Si O O O O O O O Si O O O Si O Si O O Si Si O O Si O Si O O Si Si O O O Si O Si O O Si O Si Hf Hf Hf Hf Hf O O O O Hf O O Hf O Hf Hf Hf O O O O Hf O Hf O O O O O O O O O O O O O O O Hf Hf O Hf O Hf O O O Hf O Hf O O O O Hf O Hf O Hf Hf Hf O O O O O O O O O Hf Ra Ra O O O O O O Ra O Th O O O O Th O Ra Th Th", "tags": "11101111001111100001111010001011000001101101100001000001001011000110000121212121212221212211122211122221221121121221221211112211111121221221221111111111111111111111", "positions_angstrom": [[4.825, 1.636, 12.685], [2.565, 9.785, 10.598], [1.907, 4.529, 10.148], [6.349, 4.383, 5.815], [6.827, 8.95, 9.352], [7.195, 7.007, 12.432], [3.024, 5.103, 11.175], [5.838, 6.458, 11.734], [3.03, 7.819, 6.167], [0.044, 4.913, 8.545], [0.265, 0.256, 10.092], [6.402, 4.121, 10.671], [7.822, 0.408, 10.883], [6.394, 6.119, 16.42], [3.703, 2.261, 11.67], [4.617, 9.996, 6.336], [5.6, 1.878, 5.821], [1.66, 4.864, 8.602], [2.139, 3.711, 7.569], [6.669, 6.986, 13.995], [7.433, 8.567, 11.968], [7.502, 6.558, 15.332], [2.602, 9.828, 8.98], [7.954, 4.515, 6.079], [5.77, 5.56, 10.379], [3.749, 8.804, 8.516], [10.024, 2.492, 7.501], [2.183, 3.877, 5.948], [8.929, 3.367, 13.119], [4.959, 3.397, 7.894], [3.541, 3.817, 12.079], [8.313, 3.914, 14.492], [3.728, 3.622, 5.518], [8.817, 10.15, 6.215], [9.662, 0.844, 5.484], [1.021, 2.878, 5.353], [1.15, 9.013, 8.514], [3.228, 1.978, 14.746], [6.502, 6.334, 9.189], [2.187, 6.271, 8.006], [8.763, 2.883, 15.688], [4.578, 1.186, 14.272], [5.723, 0.973, 8.294], [9.28, 8.708, 10.065], [3.088, 0.878, 8.469], [6.803, 7.678, 8.366], [1.872, 5.429, 5.54], [10.202, 9.527, 8.998], [5.679, 7.827, 7.197], [4.094, 10.131, 14.362], [5.149, 3.364, 6.267], [10.038, 2.383, 5.873], [9.385, 9.998, 7.716], [8.171, 4.303, 7.694], [5.798, 0.552, 6.712], [4.442, 2.213, 10.236], [9.48, 3.697, 8.443], [8.848, 3.365, 5.333], [6.691, 3.934, 14.531], [4.233, 8.568, 7.002], [7.802, 9.345, 10.597], [2.215, 1.619, 11.621], [7.244, 10.468, 6.332], [8.555, 5.945, 5.562], [9.135, 7.288, 6.282], [4.182, 5.49, 10.112], [4.438, 1.914, 8.673], [8.223, 7.359, 7.641], [0.26, 7.228, 6.46], [1.817, 6.752, 6.495], [8.934, 8.699, 5.48], [1.406, 0.22, 11.3], [1.394, 1.267, 24.048], [6.249, 4.665, 20.575], [3.988, 3.017, 22.963], [5.234, 6.529, 18.164], [9.237, 6.517, 22.94], [4.18, 10.19, 20.7], [2.872, 4.766, 22.668], [2.986, 0.244, 17.109], [8.117, 4.768, 22.655], [2.938, 9.979, 19.061], [5.359, 3.021, 24.437], [7.801, 10.011, 24.473], [6.653, 1.265, 24.059], [9.24, 9.892, 20.829], [3.989, 6.519, 22.96], [0.962, 1.579, 20.558], [9.235, 10.017, 22.939], [2.546, 3.014, 24.484], [4.308, 3.567, 16.59], [9.501, 2.614, 20.831], [1.119, 2.215, 16.528], [6.654, 4.767, 24.057], [10.604, 3.016, 24.415], [1.398, 4.764, 24.05], [6.868, 2.702, 20.444], [0.357, 6.611, 17.306], [3.745, 6.234, 16.818], [5.399, 1.273, 22.478], [5.399, 8.267, 22.476], [7.802, 6.517, 24.471], [2.544, 6.517, 24.477], [6.802, -0.028, 20.166], [8.118, 8.266, 22.652], [10.646, 1.27, 22.458], [9.346, 7.76, 19.467], [1.582, 3.362, 20.946], [10.646, 8.271, 22.46], [3.854, 8.263, 18.339], [6.28, 4.779, 18.6], [6.655, 8.264, 24.055], [2.188, 7.347, 17.243], [7.802, 3.018, 24.473], [1.398, 8.268, 24.048], [1.712, 8.403, 15.682], [3.987, 10.02, 22.96], [5.358, 10.02, 24.432], [2.329, 4.132, 18.442], [2.543, 10.018, 24.481], [9.756, 1.586, 16.939], [1.538, 6.519, 20.28], [5.196, 1.406, 20.232], [4.53, 5.898, 20.122], [10.605, 6.518, 24.414], [5.358, 6.518, 24.436], [7.428, 6.38, 20.816], [7.564, 8.419, 20.293], [2.77, 1.525, 19.349], [2.74, 4.74, 20.214], [8.516, -0.032, 17.879], [0.566, 8.308, 20.392], [9.235, 3.018, 22.94], [2.932, 2.394, 17.41], [2.87, 1.269, 22.665], [10.646, 4.765, 22.462], [8.171, 7.951, 15.796], [2.873, 8.271, 22.667], [5.396, 4.772, 22.477], [5.869, 1.407, 15.212], [10.602, 10.023, 24.414], [8.117, 1.266, 22.662], [10.232, -0.039, 15.834], [8.373, 1.268, 19.746], [5.826, 9.673, 16.596], [4.295, 5.294, 14.355], [5.233, 1.562, 18.23], [8.293, 2.573, 18.158], [0.957, 10.114, 12.719], [1.257, 8.832, 18.496], [6.601, 7.954, 18.652], [2.528, 6.161, 12.23], [9.873, 4.821, 19.057], [8.503, 6.177, 12.191], [6.391, 3.123, 16.824], [4.329, 3.286, 20.812], [10.464, 1.316, 18.872], [1.565, 10.025, 20.666], [9.117, 3.109, 9.88], [1.882, 0.086, 14.968], [8.683, 5.451, 15.042], [0.249, 7.357, 12.36], [7.73, 2.595, 11.426], [9.718, 8.643, 17.162]]}, "run_times": ["melt and quench of 2 cells with the learned potential PET-MAD, 64 runs (164 atoms): 2,146 to 8,077 s each on 4 vCPUs (AMD EPYC, Intel Xeon).", "r²SCAN relaxation, 128 runs (164 atoms): 296 to 2,464 s each on 16 vCPUs (AMD EPYC, Intel Xeon).", "HSE06 single point, 4 runs (164 atoms): 992 to 1,272 s each on 16 vCPUs (Intel Xeon)."]}